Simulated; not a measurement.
{"formula": "YV0.375Al0.625O3", "space_group": "Pnma", "property": "random alloy", "of": {"alloy": "YV1-xAlxO3", "x": 0.625}, "method": {"name": "r²SCAN+U (U = 1 eV on V) on a special quasirandom cell of 80 atoms, at 0 K and without the entropy of mixing; the gap is HSE06's without spin–orbit coupling, from that cell's highest filled level to its lowest empty one", "program": "The DFT code, and icet 4.0 for the arrangement", "known_error": "In our tests on seven magnetic oxides of Ti or V, HSE06's gap was 0.9 to 2.2 eV wider than the measured one."}, "notes": ["The gap is that of one small arrangement, whose outermost levels may lie on a few atoms, so it can differ in a larger cell.", "r²SCAN+U can choose the wrong magnetic order for an end member, or give one to a crystal that really has none.", "The distances are means over each shared site's 6 nearest atoms.", "The formation energy is relative to hcp Y (ferromagnetic in r²SCAN, unlike the real metal; the moments lower that metal by about 40 meV per Y atom), fcc Al, V's fitted energy and O₂'s fitted energy."], "caution": "Some of these results are doubtful; see the notes after them.", "values": {"band_gap_eV": 2.75, "mixing_energy_meV_per_atom": 10.0, "interaction_parameter_eV_per_shared_site": 0.213, "formation_energy_eV_per_atom": -3.552, "net_spin_moment_μB_per_atom": 0.15, "mean_sizes_of_spin_moments_in_atomic_spheres_μB": {"V": 1.49}, "density_g_per_cm3": 5.41, "volume_Å3_per_atom": 10.61, "volume_above_vegards_law_percent": 0.3, "mean_nearest_neighbour_distances_Å": {"V–O": 2.0, "Al–O": 1.92}}, "structure": {"cell": {"a": 5.456, "b": 7.45, "c": 5.222}, "sites": [["Y", "4c", 0.0618, 0.25, 0.4848], [{"V": 0.375, "Al": 0.625}, "4a", 0, 0, 0], ["O", "4c", 0.4707, 0.25, 0.5957], ["O", "8d", 0.2002, 0.5496, 0.6998]], "relaxed_in": "r²SCAN+U", "starting_structure": "one between the relaxed YVO3 and YAlO3, both begun in the structure of YVO3, which is a measured one from the Crystallography Open Database"}, "ground_state": {"method": "r²SCAN+U", "program": "dft", "energy_above_hull_meV_per_atom": 10}, "notes_on_the_results": {"notes": ["Those differ slightly, which adds to the error of any difference between the runs, and can by itself fail a check.", "The cell's spins were started in the ferromagnetic order that was found for YVO3, with its ions' orbitals filled as in the end members. No other start was tried, so a lower state may exist, and a real alloy's spins may be disordered. The mixing energy is taken from each end member's own lowest state, which for YAlO3 has no moments.", "The structure is the supercell's average, in YVO3's symmetry, and the atoms lie up to 0.11 Å from its sites. A learned potential took the relaxation's first steps, and DFT finished it."]}, "run_times": {"this_property": ["r²SCAN+U single point, 12 runs (20 atoms): from 7 s (90 k-points, light settings) to 74 s (192 k-points, spin-polarised) on 4 vCPUs, summing to 6.8 min.", "r²SCAN+U single point, 21 runs (spin-polarised): from 14 s (20 atoms, 90 k-points, light settings) to 2.0 min (40 atoms, 48 k-points, light settings) on 16 vCPUs, summing to 20 min.", "r²SCAN+U search for the lowest filling of the orbitals, 2 runs (20 atoms, 18 k-points, spin-polarised, light settings): 43 s to 5.8 min each on 4 vCPUs (Intel Xeon).", "r²SCAN+U relaxation, 2 runs (20 atoms, spin-polarised): 73 s (90 k-points, 4 steps) and 84 s (36 k-points, 8 steps) on 4 vCPUs.", "r²SCAN+U relaxation (40 atoms, 24 k-points, spin-polarised, 5 steps): 6 s on one H100 GPU.", "r²SCAN+U single point with band energies (20 atoms, 200 k-points, bands at 118 k-points, spin-polarised): 41 s on 16 vCPUs (AMD EPYC).", "r²SCAN+U single point with band energies (20 atoms, 200 k-points, bands at 24 k-points, spin-polarised): 64 s on 4 vCPUs (Intel Xeon Platinum 8375C).", "The learned potential PET-MAD, first guess at the structure, which DFT may not use (20 atoms): 12 s on 4 vCPUs (AMD EPYC).", "r²SCAN single point, 3 runs (20 atoms): from 13 s (200 k-points) to 26 s (54 k-points, spin-polarised) on 4 vCPUs (Intel Xeon), summing to 54 s.", "r²SCAN relaxation (20 atoms, 54 k-points, 5 steps): 6 s on 16 vCPUs (Intel Xeon).", "r²SCAN relaxation (20 atoms, 36 k-points, 6 steps): 27 s on 4 vCPUs (Intel Xeon).", "r²SCAN single point with band energies, 2 runs (20 atoms, 200 k-points): 8 s (bands at 12 k-points) and 14 s (bands at 80 k-points) on 16 vCPUs (Intel Xeon).", "The learned potential PET-OMat, relaxations of the shaken end members, with the choice of their supercell (80 atoms): 57 s on 4 vCPUs (AMD EPYC).", "icet and the learned potential PET-OMat, search for a special quasirandom structure, and its relaxation to start DFT from (80 atoms): 2.2 min on 4 vCPUs (AMD EPYC).", "r²SCAN+U relaxation (80 atoms, 3×3×3 k-mesh, spin-polarised, 7 steps): 26 min on 16 vCPUs (Intel Xeon).", "r²SCAN+U single point, with its SCF unconverged (80 atoms, 48 k-points, spin-polarised): 45 min on 16 vCPUs (Intel Xeon).", "r²SCAN+U single point (80 atoms, 48 k-points, spin-polarised): 83 min on 32 vCPUs (Intel Xeon).", "r²SCAN+U single point with band energies, 3 runs (80 atoms, 48 k-points, spin-polarised): from 26 min to 35 min (both of those: bands at 30 k-points) on 16 vCPUs (Intel Xeon), summing to 94 min.", "r²SCAN+U single point with band energies, with its SCF unconverged, 3 runs (80 atoms, 48 k-points, spin-polarised): from 46 min to 1.9 h (both of those: bands at 37 k-points) on 16 vCPUs (Intel Xeon), summing to 4.1 h.", "r²SCAN+U single point with band energies, 2 runs (80 atoms, 48 k-points, spin-polarised): 67 min (bands at 30 k-points) and 71 min (bands at 37 k-points) on 32 vCPUs (Intel Xeon).", "HSE06 single point with band energies (80 atoms, 8 k-points, bands at 2 k-points, spin-polarised): 12 min on 32 vCPUs (Intel Xeon).", "Together these used 242 vCPU-hours and 6 s of an H100.", "Its runs, timed or not, include those on its pure end members."]}}